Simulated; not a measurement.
{"property": "hyperfine couplings of a paramagnetic defect, as ESR and ENDOR would see them", "host": "rutile TiO₂", "formula": "TiO2", "defect": "Ru on a site of Ti", "symbol": "Ru_Ti", "charge": -1, "spin_S": "1/2", "method": "Every coupling is calculated by DFT, and not measured, in the plane-wave PAW program VASP 6.6.1 (a patched build), with the tensors as in Szász, Hornos, Marsman and Gali (Phys. Rev. B 88, 075202). Each is under its method's name: the screened hybrid HSE06; DD-PBE0, an unscreened hybrid with a share of 1/ε∞ = 0.143 of exact exchange (with ε∞ from r²SCAN in our DFT code); the meta-GGA r²SCAN; or the GGA PBEsol. With less exact exchange a trapped carrier tends to spread further. The cell has 144 sites, on r²SCAN's lattice from our DFT code, with the Γ point alone, a cutoff of 400 eV and the PAW files O, Ru_sv_GW and Ti_sv. The starting structure and the spin came from an earlier search over sites, shapes and spins, in r²SCAN and HSE06 in our DFT code. HSE06 relaxed it at that spin, aiming at forces under 0.05 eV/Å. Each method was then made self-consistent at that one structure and spin, from HSE06's orbitals. The contact term includes VASP's perturbative term for the core's polarisation at O, Ru and Ti, which VASP finds with a GGA's potential in every method. The calculation is scalar-relativistic, with no spin–orbit coupling, and so has no g shift and no orbital term. It has no vibrations either. Nuclear spins, moments and abundances are from EasySpin's table, after Stone (IAEA INDC(NDS)-0658 and 0650).", "lab_check": "For transition-metal guests' own nuclei, the method missed its check against 28 measured couplings: HSE06's median error in a coupling's size was 39%, with 8 within 30%. DD-PBE0's was 39%, r²SCAN's 51% and PBEsol's 48%. Even the 16 d³ and d⁵ ions of V to Fe, which have little orbital moment, were all too small in size in HSE06, by 30 to 57%. The 5 d⁷ and d⁸ ions of Co, Ni and Cu, whose orbital term is left out, were all too large, by 15 to 216%. For nuclei other than transition-metal guests' own, the method passed its check against 73 measured couplings of 45 centres: HSE06's median error in a coupling's size was 7%, with 65 within 30%. DD-PBE0's was 7%, r²SCAN's 10% and PBEsol's 19%. HSE06's median error in 16 measured quadrupole couplings' sizes was 8%, and 58 of 71 centres had the point group of their source's model. Signs weren't checked, and many of the measured values were read from abstracts or from others' tables. Another 8 measured centres have no finished calculation.", "known_error": "In tests in HSE06 on a few centres, the largest coupling of the atom with the most spin changed by up to 7% in a cell twice as large (5 centres, in SiC, AlN, Si₃N₄ and HfO₂), by up to 3% with a higher cutoff and finer grids (9 centres), and by under 1% when relaxed further (10). In the first two of those tests, weaker couplings changed by up to 11% and 6%. All of those were at the Γ point. For five more centres in smaller cells of InGaZnO₄, In₂O₃ and ZnO, three of them at a mean-value point, the higher cutoff and finer grids changed none by over 4%. In narrower gaps the spin reaches further, and the errors are larger: for Se⁺ in Si, in PBEsol, 512 sites on a mesh changed the nearest Si's coupling by about 20%, and a weaker one by over a factor of two. Each PAW file was tested on a few small radicals or free ions, against all-electron X2C in PySCF in the same functional, with the coupling's operator by our own code. Each isotope below has VASP's error in a for the worst test with s-like spin, and for the worst with pure p or d spin, whose a comes from polarisation alone, where there was such a test. Those errors are percentages of the all-electron HSE06 value, and a positive one lies on the side away from zero. With p or d spin, much of r²SCAN's and PBEsol's difference from HSE06 in a is this error in the core's treatment, so b and the atoms' spins compare the functionals more fairly. The field gradients weren't tested in that way. Quadrupole couplings of B, Zn, Ga, Ge and In may be somewhat off. Searching 47 defects again, with three times the random moves, found a state that was over 0.1 eV lower at 5 of their 154 stable charges (3%), all in oxides.", "definitions": "Couplings are for H = S·A·I, with the state's whole spin S, and include the sign of the isotope's magnetic moment. The isotropic part a is the contact term. The axial part b is half of the dipolar principal value of largest size, so an axial tensor has a + 2b along its axis and a − b across it. At g = 2, 28.0 MHz splits a line by 1 mT. Vzz is the electric field gradient's principal value of largest size, and η is |Vxx − Vyy|/|Vzz|. In the methods other than HSE06, b and Vzz are from the principal values whose axes lie nearest to HSE06's. An atom's spin is the net spin, in electrons, of all the space that is nearer to it than to any other atom, so a vacancy's is shared among its neighbours. The parts by angular momentum are those within its PAW sphere, which misses much of a diffuse orbital and can take in some of a neighbour's. Places are in Å from the defect's middle. They and the axes are in the Cartesian frame of the primitive cell below. A small v is a vacancy.", "notes": ["Spin lies in the d shell of Ru. Except in high-spin d⁵ and octahedral d³, the missing orbital term can change its couplings by up to a factor of three, or even their sign.", "The quadrupole coupling of Ru may be somewhat off, through its PAW file."], "structure_in_HSE06": {"in_words": "One Ru lies on a 6-fold site of Ti, with 6 O at 2.00 to 2.05 Å.", "atoms_as_element_x_y_z_spin": ["Ru 0.00 0.00 0.00 0.83", "O 1.41 1.41 0.00 0.04", "O -1.41 -1.41 0.00 0.04", "O 0.94 -0.94 1.55 0.01", "O -0.94 0.94 -1.54 0.01", "O -0.94 0.94 1.55 0.01", "O 0.94 -0.94 -1.55 0.01"]}, "spin_on_all_atoms_by_element": {"HSE06": {"O": 0.15, "Ru": 0.83, "Ti": 0.02}, "DD-PBE0": {"O": 0.18, "Ru": 0.8, "Ti": 0.02}, "r²SCAN": {"O": 0.2, "Ru": 0.8, "Ti": 0.0}, "PBEsol": {"O": 0.25, "Ru": 0.72, "Ti": 0.04}}, "isotopes": {"¹⁰¹Ru": {"I": "5/2", "γ/2π_MHz/T": -2.195, "Q_barn": 0.46, "natural_abundance_percent": 17.06, "tests_on_radicals": {"with pure d spin": {"all_electron_a_in_HSE06_MHz": 149, "VASP's_error_percent": {"HSE06": 1, "r²SCAN": 4, "PBEsol": 0}}}}, "¹⁷O": {"I": "5/2", "γ/2π_MHz/T": -5.774, "Q_barn": -0.0256, "natural_abundance_percent": 0.038, "tests_on_radicals": {"with s-like spin": {"all_electron_a_in_HSE06_MHz": -275, "VASP's_error_percent": {"HSE06": 3, "r²SCAN": 15, "PBEsol": 6}}, "with pure p spin": {"all_electron_a_in_HSE06_MHz": -58.8, "VASP's_error_percent": {"HSE06": 5, "r²SCAN": 69, "PBEsol": 19}}, "VASP's_error_in_b_in_HSE06_percent": 2}}, "⁴⁷Ti": {"I": "5/2", "γ/2π_MHz/T": -2.404, "Q_barn": 0.302, "natural_abundance_percent": 7.44, "tests_on_radicals": {"with pure d spin": {"all_electron_a_in_HSE06_MHz": 54.8, "VASP's_error_percent": {"HSE06": 21, "r²SCAN": -7}}, "with s-like spin": {"all_electron_a_in_HSE06_MHz": -40.1, "VASP's_error_percent": {"HSE06": -18, "r²SCAN": 28, "PBEsol": -20}}, "VASP's_error_in_b_in_HSE06_percent": 6}}}, "about_the_shells": "No symmetry was imposed on the runs. The approximate point group has those of the crystal's operations that keep the nearby atoms within 0.07 Å (0.2 Å in a flexible network, if its bonds match), and the main spins and their couplings within 15%, in HSE06 or on a mesh if one was run. Spins and tensors are averaged over it, since the supercell and its k-point often have less symmetry than the defect. Where they split like nuclei by more than that, the group found is too low. A shell is the nuclei of one element that lie about as far from the defect's middle and whose principal values match within about 5% of the largest, by symmetry or by chance. Its values are their mean, and its place, neighbours and axis are those of one of them. Only the defect's own atoms, those with the most spin and the most strongly coupled are given, and none that lies nearly as close to the defect's image in the next cell. The values are for one frozen structure, whose spin can be gathered on fewer atoms than ESR finds. A real centre that hops or tunnels between like distortions shows their average, and one on another of the host's sites may differ.", "approximate_point_group": "D2h", "shells": [{"nucleus": "¹⁰¹Ru", "count": 1, "role": "the defect's own and the one with the most spin in HSE06", "place_Å": "0.00 0.00 0.00", "neighbours": "6 O at 2.00 to 2.05 Å", "spin_on_each_atom": {"HSE06": 0.83, "DD-PBE0": 0.798, "r²SCAN": 0.804, "PBEsol": 0.716}, "spin_in_its_sphere_in_HSE06": {"s": 0.004, "p": 0.003, "d": 0.798}, "isotropic_a_MHz": {"HSE06": 74.8, "DD-PBE0": 67.9, "r²SCAN": 84.4, "PBEsol": 45.6}, "core's_part_of_a_in_HSE06_MHz": 21.8, "axial_b_MHz": {"HSE06": 33.4, "DD-PBE0": 32.2, "r²SCAN": 26.6, "PBEsol": 28.9}, "principal_values_in_HSE06_MHz": [142, 42.8, 40.0], "axis_of_b_in_HSE06": "0.00 0.00 1.00", "quadrupole_coupling_eQVzz/h_MHz": {"HSE06": -143, "DD-PBE0": -132, "r²SCAN": -119, "PBEsol": -105}, "η_in_HSE06": 0.46}, {"nucleus": "¹⁷O", "count": 2, "place_Å": "-1.41 -1.41 0.00", "from_the_nearest_atom_with_the_most_spin_Å": 2.0, "neighbours": "2 Ti at 1.93 to 1.94 Å and 1 Ru at 2.00 Å", "spin_on_each_atom": {"HSE06": 0.04, "DD-PBE0": 0.044, "r²SCAN": 0.046, "PBEsol": 0.052}, "spin_in_its_sphere_in_HSE06": {"p": 0.021}, "isotropic_a_MHz": {"HSE06": 2.02, "DD-PBE0": 1.87, "r²SCAN": -2.54, "PBEsol": 1.93}, "core's_part_of_a_in_HSE06_MHz": 3.9, "axial_b_MHz": {"HSE06": -5.97, "DD-PBE0": -6.34, "r²SCAN": -6.51, "PBEsol": -6.94}, "principal_values_in_HSE06_MHz": [-9.92, 8.54, 7.43], "axis_of_b_in_HSE06": "0.71 -0.71 0.00", "quadrupole_coupling_eQVzz/h_MHz": {"HSE06": -3.07, "DD-PBE0": -3.01, "r²SCAN": -2.93, "PBEsol": -2.9}, "η_in_HSE06": 0.3}, {"nucleus": "¹⁷O", "count": 4, "place_Å": "-0.94 0.94 1.55", "from_the_nearest_atom_with_the_most_spin_Å": 2.05, "neighbours": "2 Ti at 1.86 to 1.94 Å and 1 Ru at 2.05 Å", "spin_on_each_atom": {"HSE06": 0.013, "DD-PBE0": 0.015, "r²SCAN": 0.018, "PBEsol": 0.021}, "spin_in_its_sphere_in_HSE06": {"p": 0.006}, "isotropic_a_MHz": {"HSE06": -0.24, "DD-PBE0": -0.48, "r²SCAN": -2.8, "PBEsol": -0.46}, "core's_part_of_a_in_HSE06_MHz": 1.19, "axial_b_MHz": {"HSE06": -2.62, "DD-PBE0": -2.89, "r²SCAN": -3.04, "PBEsol": -3.56}, "principal_values_in_HSE06_MHz": [-5.48, 3.26, 1.5], "axis_of_b_in_HSE06": "0.71 0.71 0.00", "quadrupole_coupling_eQVzz/h_MHz": {"HSE06": -3.48, "DD-PBE0": -3.48, "r²SCAN": -3.42, "PBEsol": -3.49}, "η_in_HSE06": 0.6}, {"nucleus": "¹⁷O", "count": 8, "place_Å": "-3.70 -0.89 1.48", "from_the_nearest_atom_with_the_most_spin_Å": 4.08, "neighbours": "3 Ti at 1.93 to 2.01 Å", "spin_on_each_atom": {"HSE06": 0.001, "DD-PBE0": 0.002, "r²SCAN": 0.002, "PBEsol": 0.003}, "spin_in_its_sphere_in_HSE06": {"p": 0.001}, "isotropic_a_MHz": {"HSE06": -0.32, "DD-PBE0": -0.31, "r²SCAN": -0.51, "PBEsol": -0.25}, "core's_part_of_a_in_HSE06_MHz": 0.16, "axial_b_MHz": {"HSE06": -0.34, "DD-PBE0": -0.39, "r²SCAN": -0.41, "PBEsol": -0.51}, "principal_values_in_HSE06_MHz": [-0.99, 0.03, 0.0], "axis_of_b_in_HSE06": "0.71 0.21 -0.68", "quadrupole_coupling_eQVzz/h_MHz": {"HSE06": 1.74, "DD-PBE0": 1.49, "r²SCAN": 1.39, "PBEsol": 1.07}, "η_in_HSE06": 0.85}, {"nucleus": "⁴⁷Ti", "count": 4, "place_Å": "-2.29 -2.31 1.48", "from_the_nearest_atom_with_the_most_spin_Å": 3.57, "neighbours": "6 O at 1.94 to 2.01 Å", "spin_on_each_atom": {"HSE06": 0.007, "DD-PBE0": 0.009, "r²SCAN": 0.009, "PBEsol": 0.014}, "spin_in_its_sphere_in_HSE06": {"d": 0.007}, "isotropic_a_MHz": {"HSE06": 0.66, "DD-PBE0": 0.74, "r²SCAN": 0.53, "PBEsol": 0.86}, "core's_part_of_a_in_HSE06_MHz": 0.39, "axial_b_MHz": {"HSE06": 0.15, "DD-PBE0": 0.2, "r²SCAN": 0.2, "PBEsol": 0.29}, "principal_values_in_HSE06_MHz": [0.97, 0.54, 0.49], "axis_of_b_in_HSE06": "0.53 0.53 0.67", "quadrupole_coupling_eQVzz/h_MHz": {"HSE06": -20.0, "DD-PBE0": -19.0, "r²SCAN": -18.8, "PBEsol": -16.7}, "η_in_HSE06": 0.54}], "agreement_between_methods": {"about": "Each is against HSE06. The overlap is 1 − Σ|s − s′|/Σ(|s| + |s′|) over all atoms, and is 1 where their spins are the same. The counts and the mean are over the shells above that have a principal value of 5 MHz or more in HSE06, and the mean is of the changes' sizes, in the principal value whose axis lies nearest to that of HSE06's largest.", "DD-PBE0": {"overlap_of_the_atoms'_spins": 0.96, "shells_with_the_same_sign_of_a": "3 of 3", "same_strongest_shell": true, "mean_change_in_the_largest_principal_value_percent": 10}, "r²SCAN": {"overlap_of_the_atoms'_spins": 0.95, "shells_with_the_same_sign_of_a": "2 of 3", "same_strongest_shell": true, "mean_change_in_the_largest_principal_value_percent": 41}, "PBEsol": {"overlap_of_the_atoms'_spins": 0.87, "shells_with_the_same_sign_of_a": "3 of 3", "same_strongest_shell": true, "mean_change_in_the_largest_principal_value_percent": 29}}, "host_crystal": {"space_group": "P4_2/mnm", "primitive_cell_Å": ["0.0000 0.0000 2.9532", "4.5962 0.0000 0.0000", "0.0000 4.5962 0.0000"], "supercell_matrix": [[3, 0, 2], [-3, 2, 0], [-3, 0, 2]], "nearest_image_Å": 12.8}, "run_times": ["a rough start in PBEsol or PBEsol+U, an HSE06 relaxation, and the couplings in HSE06 and then in the three other methods, in VASP (144 atoms): 8,964 s on 16 vCPUs (AMD EPYC)."]}